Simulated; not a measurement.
{"formula": "Ba3CoMn2O9", "space_group": "C2/m", "property": "effective masses", "method": {"name": "r²SCAN+U without spin–orbit coupling or phonons, as the bare bands' conductivity masses, averaged over each edge's carriers at 300 K", "program": "The DFT code and BoltzTraP2 26.3.1"}, "notes": ["A carrier's mass is the harmonic mean over directions.", "The distance to the next band is the least at one k-point, among the states within 0.1 eV of the edge.", "The moments are held in their order, which a real crystal may have lost at 300 K. Another order, even of nearly the same energy, can halve or double a heavy mass.", "Values are capped at 50 mₑ. A heavier mass is only rough, and the interpolation's noise can make it far too light.", "These masses can depend strongly on the U, and with the same U two codes differed by a quarter in one of our tests. Real carriers in such a crystal may hop as small polarons, which are left out.", "The remaining notes are on the crystal's structure and ground state.", "In our tests on oxides, the gap in r²SCAN with a U missed measured ones by 0.5 eV on average, and was about as often too wide as too narrow.", "r²SCAN+U can choose the wrong magnetic order, or give one to a crystal that really has none.", "With a U, an order of the d orbitals can distort a crystal far more than it really does."], "caution": "Some of these results are doubtful; see the notes after them.", "structure": {"cell": {"a": 9.809, "b": 5.651, "c": 7.68, "beta": 114.92}, "sites": [["Ba", "2a", 0, 0, 0], ["Ba", "4i", 0.2188, 0, 0.6539], ["Co", "2d", 0, 0.5, 0.5], ["Mn", "4i", 0.38, 0, 0.1443], ["O", "2b", 0, 0.5, 0], ["O", "4e", 0.25, 0.25, 0], ["O", "4i", 0.2937, 0, 0.3241], ["O", "8j", 0.0142, 0.2816, 0.3272]], "relaxed_in": "r²SCAN+U (U = 2.3 eV on Co and 1.7 eV on Mn)", "starting_structure": "a guess, made by putting other elements into another crystal's structure, and relaxing or resizing it with learned potentials"}, "values": {"electron_mass_mₑ": 12, "electron_masses_by_direction_mₑ": {"along a": 8.1, "along b": 8.3, "normal to the ab plane": "over 50"}, "electron_density_of_states_mass_mₑ": 7.6, "effective_density_of_conduction_states_at_300_K_per_cm3": 5.3e+20, "distance_to_the_next_conduction_band_of_its_spin_eV": 0.6, "hole_mass_mₑ": 3.0, "hole_masses_by_direction_mₑ": {"along b": 1.2, "along a": 10, "normal to the ab plane": 42}, "hole_density_of_states_mass_mₑ": 4.2, "effective_density_of_valence_states_at_300_K_per_cm3": 2.2e+20, "distance_to_the_next_valence_band_of_its_spin_eV": 0.05}, "ground_state": {"method": "r²SCAN+U", "program": "dft", "energy_above_hull_meV_per_atom": 0, "magnetic_order": "antiferromagnetic"}, "notes_on_the_results": {"notes": ["Electrons: 8.14 mₑ along a, 8.30 along b and 6100 normal to the ab plane, with a harmonic mean of 12.3. Their density-of-states mass, with all bands and valleys, is 7.61 mₑ. At the edge's own wavevector, the next band of its spin lies 0.66 eV higher. Among the states within 0.1 eV of the edge, that vertical distance falls to about 0.60 eV.", "The gap of these bands, 1.48 eV, is well under HSE06's, 2.80, but HSE06 can overstate the gaps of such compounds, so either may be the nearer.", "The magnetic cell is twice as large as the crystal's primitive cell. That folds the bands, so the next band can be the same one, brought from another wavevector.", "The remaining notes are on the crystal's structure and ground state.", "The crystal's structure is within 0.1 Å of space group R-3m.", "The crystal's relaxation began in space group R-3m with 15 atoms in the primitive cell, and didn't keep that symmetry."], "on_the_method": {"known_error": "We have no test on magnets or on bands as narrow as its electrons' and holes', whose masses depend strongly on the functional and the U, and whose real carriers often hop as small polarons."}}, "run_times": {"this_property": ["r²SCAN+U single point with band energies, 5 runs (30 atoms, 120 k-points, spin-polarised): from 42 s (bands at 43 k-points) to 2.1 min (bands at 320 k-points) on 16 vCPUs (AMD EPYC), summing to 7.8 min.", "BoltzTraP2, band interpolation and Boltzmann transport (30 atoms, 24 bands, 373 irreducible k-points): 8 s on 4 vCPUs (AMD EPYC).", "Together these used 2.1 vCPU-hours."]}}